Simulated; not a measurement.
{"material": "amorphous SiO₂/largely crystalline HfO₂ with an oxide layer of P, at 10.9×10¹⁴ cations/cm²", "family": "thinner and thicker dipole layers between amorphous silica and largely crystalline hafnia", "design": {"dopant": "P", "codopant": null, "share": 50, "cations": 12}, "added_cations_1e14_per_cm2": {"P": 10.88}, "method": "Learned potentials made this structure. NEP89 quenched the two films, and PET-MAD relaxed them, and then, with every mass set to 25 u, melted the middle of the stack at 5000 K, held it at 3200 K for 4.5 ps, cooled it to 1400 K in 9 ps and then to 100 K, and relaxed it. r²SCAN at 500 eV (PAW, Γ point, dipole correction) then relaxed it for up to 12 steps, towards 0.12 eV/Å. Atoms tagged 0 stayed where the potentials put them, and those tagged 2 moved as one body. The undoped stacks' and crystalline oxides' values were calculated beforehand in the DFT code, with the same PAW files. A threshold shift is the vacuum step of a blank, which is the same stack with a layer of HfO₂, less this stack's. In trials with P alone, at eight cations a cell, no chain of bonds joined the silica to the hafnia in 3 of 16 cells. The shift of such a cell is that of two separate faces with the oxide between them, and not of a bonded gate stack. The blank's layer has as many cations as this one. What HSE06 adds to the blank is taken from a blank with eight. No cell was tested for whether bonds still join the silica to the hafnia.", "check_against_measurements": "At this dose the method failed its check. With La, Al and Y, mean shifts from the blank were 0.37 V off, where predicting no shift gives 0.29, though the three came out in the measured order. From the stack with no layer, which wasn't the check's zero, they were 0.20 V off. The measured values were interpolated or scaled from other doses, and the other elements and quantities are unchecked at this one. No measured shift was compared for P.", "limits": "There is no silicon channel, gate metal or fixed charge, and the layer was put at the interface by hand. The potentials have no explicit long-range electrostatics. PET-MAD's energies favour large dipoles more than r²SCAN's do, so it probably exaggerates differences between layers. The slab's free faces can set its gap. The melt's height is fixed by an assumed volume for each oxide, which the added thickness mostly repeats.", "note": "This is one small glass. Its step scatters from glass to glass by 0.6 to 1.2 V, depending on the layer, so only the mean of many is a prediction. A state's shares are as the DFT code divides it among the atoms, and another division would give other shares.", "zero_of_the_shifts": "The blank only adds HfO₂ to HfO₂, which should shift nothing, yet its vacuum step lies 0.41 ± 0.05 V from that of the stack with no layer, for an unknown cause. So the zero of these shifts is unsure by about that much, and those from the blank were mostly more negative than the measured ones.", "threshold_shift_of_all_cells_V": {"mean": -1.039, "standard_error": 0.156, "cells": 119, "mean_from_the_stack_with_no_layer": -0.634}, "r2SCAN": {"vacuum_step_hafnia_less_silica_eV": -1.564, "slab_gap_eV": 3.781, "highest_filled_state_shares": {"Si": 0.0, "O": 0.94, "Hf": 0.02, "P": 0.04}, "lowest_empty_state_shares": {"Si": 0.0, "O": 0.4, "Hf": 0.6, "P": 0.0}, "threshold_shift_V": 0.518, "largest_force_left_eV_per_angstrom": 0.099, "dopants": {"P": {"effective_coordination_number": 3.8, "oxygen_bond_angstrom": 1.534, "share_of_its_oxygens_on_Si": 0.08, "share_of_its_oxygens_on_Hf": 0.55}}, "Si_O_Si_bridges": 46, "oxygens_on_one_Si": 4, "O_O_bonds": 0}, "structure_from_the_learned_potentials": {"cell_angstrom": [10.5, 10.5, 32.0], "elements": "Si O O Si Si Si Si O O Si Si O Si O O O O O O Si O O Si O O O O Si O Si O Si O O O O O O Si O O O Si O Si O Si Si O Si O Si Si O O Si O O O O O O O Si O Si O O O O O O O O O Hf Hf Hf O O O Hf O Hf O Hf O Hf Hf Hf O O O Hf O O Hf Hf O O Hf Hf O O O Hf O O Hf O O Hf O O O O O Hf Hf O O Hf O O Hf O O Hf Hf O O O O O O O O O O O Hf O O O P O O O P O O O P O P O O O O O O O O O O P O P O P O O O O O O P O P P O O O P O P", "tags": "000110000011010101110110011001011111011101001111100011011110010010101010121212222212222122112112112121211122111211212122112212222111211211211122111111111111111111111111111111111111111111", "positions_angstrom": [[0.76, 0.581, 5.837], [4.452, 4.374, 8.003], [8.65, 3.185, 6.726], [3.457, 3.673, 12.231], [9.462, 3.775, 10.422], [4.683, 7.5, 6.536], [5.706, 1.906, 5.929], [0.191, 9.733, 6.543], [2.17, 0.05, 5.184], [8.631, 1.666, 6.137], [6.085, 7.242, 10.512], [4.485, 7.308, 10.297], [9.533, 9.768, 7.686], [10.2, 4.074, 13.599], [4.379, 6.017, 5.923], [0.527, 6.361, 12.521], [1.183, 1.844, 6.762], [1.849, 0.155, 10.826], [0.4, 4.12, 11.064], [8.382, 1.43, 11.986], [5.341, 3.475, 5.664], [5.772, 10.23, 9.272], [7.722, 5.683, 12.226], [3.704, 10.429, 7.439], [3.813, 7.754, 7.892], [4.488, 10.344, 11.55], [8.595, 7.046, 12.2], [9.352, 4.511, 7.33], [2.787, 3.875, 6.026], [0.673, 4.761, 12.522], [4.206, 8.718, 5.546], [8.694, 3.698, 14.066], [10.387, 9.904, 9.079], [8.759, 3.344, 15.618], [8.103, 2.454, 13.198], [7.03, 0.732, 11.449], [7.197, 1.58, 5.386], [6.546, 8.662, 11.15], [3.234, 4.356, 9.146], [6.289, 6.085, 11.624], [8.646, 0.603, 7.379], [3.775, 4.097, 10.675], [1.56, 3.396, 6.973], [2.054, 3.38, 8.518], [3.217, 7.316, 9.3], [2.19, 4.43, 12.843], [10.071, 7.639, 12.417], [3.302, 0.856, 11.062], [2.066, 8.37, 9.641], [7.62, 7.162, 7.685], [9.89, 1.242, 5.143], [4.726, 0.668, 8.469], [5.966, 10.136, 10.897], [3.264, 2.075, 12.132], [8.622, 8.436, 7.682], [0.979, 9.425, 10.191], [7.006, 6.912, 9.19], [3.83, 1.411, 9.604], [4.502, 4.14, 13.469], [9.582, 4.357, 8.926], [0.354, 4.46, 6.694], [0.087, 8.634, 11.278], [4.675, 0.869, 5.209], [4.265, 4.461, 6.378], [9.11, 2.197, 10.732], [3.661, 10.243, 5.814], [2.573, 5.84, 9.21], [8.454, 5.859, 7.101], [3.531, 7.83, 16.366], [5.608, 1.663, 7.546], [8.319, 4.607, 11.182], [6.298, 7.531, 6.798], [2.152, 2.042, 22.712], [6.489, 1.551, 26.854], [5.147, 8.662, 23.166], [5.051, 1.55, 25.328], [6.097, 10.227, 22.14], [10.306, 5.045, 25.324], [6.163, 10.299, 25.042], [8.934, 5.044, 26.792], [3.637, 6.805, 24.849], [10.301, 1.549, 25.326], [7.584, 1.021, 22.554], [5.048, 8.551, 25.334], [3.635, 10.303, 24.846], [7.636, 10.298, 26.426], [8.895, 3.29, 24.841], [0.472, 2.231, 21.421], [7.639, 6.798, 26.427], [7.64, 3.295, 26.424], [9.946, 1.586, 23.175], [3.182, 2.089, 16.265], [3.678, 8.555, 26.806], [8.791, 7.73, 20.331], [6.561, 3.794, 21.194], [8.889, 6.8, 24.842], [2.745, 10.404, 22.807], [9.385, 10.108, 22.41], [1.237, 8.55, 26.854], [3.007, 9.947, 20.516], [2.386, 6.8, 26.431], [3.141, 3.822, 22.777], [6.172, 3.298, 25.033], [7.807, 8.897, 21.855], [5.829, 1.573, 20.386], [8.251, 2.947, 22.865], [0.923, 3.297, 25.033], [6.495, 5.046, 26.854], [9.278, 2.714, 17.405], [9.678, 9.545, 20.322], [4.578, 0.839, 22.834], [2.388, 3.298, 26.428], [4.135, 3.287, 21.169], [2.488, 5.681, 22.341], [0.915, 6.8, 25.04], [2.465, 8.373, 22.88], [0.913, 10.301, 25.04], [0.797, 6.787, 22.728], [2.384, 10.301, 26.43], [8.93, 8.55, 26.797], [4.095, 8.847, 18.491], [4.118, 6.936, 22.656], [3.679, 1.55, 26.803], [3.644, 3.296, 24.845], [6.189, 4.739, 17.57], [6.164, 6.801, 25.043], [1.242, 5.047, 26.854], [10.3, 8.55, 25.326], [5.055, 5.047, 25.33], [4.86, 6.433, 18.036], [7.905, 5.839, 20.517], [10.27, 8.575, 23.256], [8.886, 10.3, 24.84], [0.023, 5.092, 23.302], [4.69, 4.992, 23.323], [6.49, 8.549, 26.857], [0.647, 2.114, 16.801], [7.587, 4.978, 22.922], [1.237, 1.553, 26.855], [0.917, 0.12, 21.662], [0.945, 10.222, 19.478], [9.298, 3.267, 21.345], [3.683, 5.049, 26.799], [8.929, 1.544, 26.799], [6.957, 5.344, 21.59], [1.593, 8.214, 18.823], [3.144, 5.444, 15.452], [7.743, 4.984, 13.694], [9.216, 10.125, 16.683], [9.408, 0.01, 15.177], [9.933, 6.991, 18.416], [8.441, 0.783, 17.276], [10.212, 10.15, 13.81], [9.954, 8.605, 13.749], [2.455, 6.858, 15.628], [10.422, 6.957, 21.034], [5.356, 4.355, 15.796], [2.278, 3.417, 18.209], [5.174, 6.469, 14.357], [5.227, 3.738, 19.045], [8.276, 8.807, 16.463], [10.366, 4.093, 18.526], [10.42, 9.758, 17.478], [7.474, 8.234, 18.771], [0.053, 1.506, 19.614], [7.341, 7.896, 17.324], [3.776, 7.547, 20.637], [0.921, 6.979, 18.302], [5.797, 6.303, 21.571], [1.264, 4.199, 19.076], [7.387, 6.434, 16.988], [1.655, 5.74, 19.006], [1.356, 6.662, 16.77], [5.451, 9.423, 20.414], [5.882, 8.426, 16.854], [1.078, 0.13, 13.837], [4.068, 8.91, 20.095], [1.472, 3.828, 20.54], [5.409, 2.993, 20.374], [4.633, 5.15, 14.675], [1.954, 7.532, 14.46], [9.292, 0.241, 12.68], [2.219, 0.834, 18.27], [4.59, 7.786, 17.478], [7.673, 3.666, 18.039], [2.12, 1.993, 17.254]]}, "structure_after_r2SCAN": {"cell_angstrom": [10.5, 10.5, 32.0], "elements": "Si O O Si Si Si Si O O Si Si O Si O O O O O O Si O O Si O O O O Si O Si O Si O O O O O O Si O O O Si O Si O Si Si O Si O Si Si O O Si O O O O O O O Si O Si O O O O O O O O O Hf Hf Hf O O O Hf O Hf O Hf O Hf Hf Hf O O O Hf O O Hf Hf O O Hf Hf O O O Hf O O Hf O O Hf O O O O O Hf Hf O O Hf O O Hf O O Hf Hf O O O O O O O O O O O Hf O O O P O O O P O O O P O P O O O O O O O O O O P O P O P O O O O O O P O P P O O O P O P", "tags": "000110000011010101110110011001011111011101001111100011011110010010101010121212222212222122112112112121211122111211212122112212222111211211211122111111111111111111111111111111111111111111", "positions_angstrom": [[0.76, 0.581, 5.837], [4.452, 4.374, 8.003], [8.65, 3.185, 6.726], [3.433, 3.614, 12.16], [9.46, 3.741, 10.392], [4.683, 7.5, 6.536], [5.706, 1.906, 5.929], [0.191, 9.733, 6.543], [2.17, 0.05, 5.184], [8.631, 1.666, 6.137], [6.075, 7.197, 10.496], [4.476, 7.248, 10.286], [9.533, 9.768, 7.686], [10.225, 4.017, 13.627], [4.379, 6.017, 5.923], [0.403, 6.229, 12.356], [1.183, 1.844, 6.762], [1.811, 0.102, 10.8], [0.415, 3.882, 11.074], [8.37, 1.391, 11.863], [5.341, 3.475, 5.664], [5.758, 10.208, 9.265], [7.734, 5.685, 12.236], [3.704, 10.429, 7.439], [3.813, 7.754, 7.892], [4.448, 10.296, 11.534], [8.524, 7.099, 12.33], [9.352, 4.511, 7.33], [2.787, 3.875, 6.026], [0.659, 4.648, 12.479], [4.206, 8.718, 5.546], [8.699, 3.627, 14.024], [10.382, 9.931, 9.062], [8.627, 3.309, 15.578], [8.184, 2.372, 13.118], [6.986, 0.674, 11.462], [7.197, 1.58, 5.386], [6.508, 8.617, 11.151], [3.229, 4.35, 9.125], [6.311, 6.018, 11.573], [8.646, 0.603, 7.379], [3.781, 4.055, 10.628], [1.56, 3.396, 6.973], [2.054, 3.38, 8.518], [3.214, 7.291, 9.286], [2.202, 4.415, 12.791], [10.058, 7.582, 12.336], [3.259, 0.802, 11.039], [2.073, 8.357, 9.601], [7.62, 7.162, 7.685], [9.89, 1.242, 5.143], [4.726, 0.668, 8.469], [5.928, 10.087, 10.889], [3.187, 2.029, 12.088], [8.622, 8.436, 7.682], [0.962, 9.38, 10.14], [7.012, 6.899, 9.183], [3.811, 1.383, 9.601], [4.572, 4.036, 13.298], [9.582, 4.357, 8.926], [0.354, 4.46, 6.694], [0.033, 8.5, 11.121], [4.675, 0.869, 5.209], [4.265, 4.461, 6.378], [8.949, 2.2, 10.572], [3.661, 10.243, 5.814], [2.551, 5.825, 9.194], [8.454, 5.859, 7.101], [3.605, 7.793, 15.886], [5.608, 1.663, 7.546], [8.458, 4.69, 11.2], [6.298, 7.531, 6.798], [2.149, 2.065, 22.145], [6.484, 1.578, 26.234], [5.178, 8.677, 22.577], [5.046, 1.577, 24.708], [6.145, 10.236, 21.591], [10.302, 5.073, 24.704], [6.159, 10.326, 24.422], [8.929, 5.071, 26.172], [3.633, 6.833, 24.229], [10.296, 1.577, 24.706], [7.616, 1.054, 21.95], [5.044, 8.578, 24.714], [3.631, 10.33, 24.226], [7.632, 10.326, 25.806], [8.891, 3.317, 24.221], [0.494, 2.264, 20.825], [7.634, 6.825, 25.807], [7.635, 3.322, 25.804], [9.965, 1.623, 22.55], [3.12, 2.171, 15.666], [3.673, 8.582, 26.186], [8.806, 7.738, 19.757], [6.56, 3.808, 20.73], [8.884, 6.827, 24.222], [2.762, 10.451, 22.194], [9.416, 10.132, 21.779], [1.232, 8.578, 26.234], [3.067, 9.983, 19.895], [2.382, 6.827, 25.811], [3.103, 3.877, 22.148], [6.168, 3.325, 24.413], [7.853, 8.908, 21.27], [5.905, 1.625, 19.746], [8.27, 2.992, 22.23], [0.918, 3.325, 24.413], [6.49, 5.073, 26.234], [9.332, 2.608, 17.338], [9.748, 9.513, 19.73], [4.601, 0.838, 22.211], [2.384, 3.325, 25.808], [4.163, 3.217, 20.644], [2.523, 5.762, 21.667], [0.911, 6.827, 24.42], [2.492, 8.424, 22.252], [0.909, 10.328, 24.42], [0.832, 6.803, 22.131], [2.38, 10.328, 25.81], [8.925, 8.577, 26.177], [4.226, 8.889, 17.903], [4.147, 6.97, 22.032], [3.675, 1.578, 26.183], [3.64, 3.324, 24.225], [6.484, 4.757, 17.227], [6.16, 6.828, 24.423], [1.238, 5.074, 26.234], [10.296, 8.578, 24.706], [5.051, 5.074, 24.71], [5.042, 6.464, 17.548], [7.813, 5.824, 19.75], [10.308, 8.619, 22.631], [8.881, 10.328, 24.22], [0.141, 5.06, 22.689], [4.672, 5.013, 22.7], [6.485, 8.576, 26.237], [0.616, 2.224, 16.331], [7.749, 5.084, 22.246], [1.232, 1.58, 26.235], [0.95, 0.183, 21.002], [1.013, 10.236, 18.859], [9.33, 3.294, 20.715], [3.678, 5.076, 26.179], [8.925, 1.572, 26.179], [6.998, 5.377, 20.962], [1.674, 8.258, 18.272], [3.275, 5.335, 15.234], [7.736, 4.902, 13.652], [9.243, 10.156, 16.255], [9.448, 0.166, 14.801], [10.014, 7.027, 17.884], [8.428, 0.697, 16.964], [10.334, 10.204, 13.527], [10.135, 8.65, 13.6], [2.596, 6.756, 15.171], [10.368, 6.881, 20.486], [5.491, 4.193, 15.589], [2.344, 3.503, 17.664], [5.32, 6.333, 14.207], [5.251, 3.897, 18.587], [8.391, 8.814, 15.921], [10.448, 4.192, 18.112], [10.496, 9.779, 16.971], [7.521, 8.296, 18.204], [-0.032, 1.537, 18.985], [7.441, 7.909, 16.763], [3.85, 7.591, 20.024], [0.998, 7.015, 17.767], [5.861, 6.356, 21.02], [1.371, 4.278, 18.571], [7.57, 6.442, 16.477], [1.767, 5.812, 18.508], [1.407, 6.685, 16.244], [5.512, 9.481, 19.858], [5.994, 8.403, 16.241], [1.191, 0.2, 13.586], [4.145, 8.958, 19.499], [1.599, 3.838, 20.023], [5.438, 3.022, 19.826], [4.762, 5.013, 14.503], [2.192, 7.296, 13.9], [9.431, 0.22, 12.352], [2.232, 0.945, 17.739], [4.726, 7.779, 16.934], [7.765, 3.589, 17.993], [2.101, 2.096, 16.7]]}, "run_times": ["melt and quench of 2 cells with the learned potential PET-MAD, 64 runs (186 atoms): 3,452 to 8,199 s each on 4 vCPUs (AMD EPYC, Intel Xeon).", "r²SCAN relaxation, 126 runs (186 atoms): 158 to 898 s each on 16 vCPUs (AMD EPYC, Intel Xeon).", "HSE06 single point, 4 runs (186 atoms): 742 to 1,096 s each on 16 vCPUs (AMD EPYC)."]}